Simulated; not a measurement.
{"formula": "Nb3MnGa2C2", "space_group": "P3m1", "property": "plasma frequency and Fermi velocity", "method": {"name": "r²SCAN", "program": "The DFT code and BoltzTraP2 26.3.1", "known_error": "In our tests on 28 metals, its plasma frequencies missed the measured ones by 13% in the median and were mostly too high, most of all in the magnets Fe and FeSn, at 1.7 and 2.6 times the measured."}, "notes": ["BoltzTraP2 interpolated the bands from 181 irreducible k-points. The sums over the Fermi surface are at 300 K, without spin–orbit coupling. The plasma frequency is Drude's, unscreened. All electrons are taken to have one mean free path λ, which isn't calculated. Correlations that make electrons heavier are left out.", "These are the figures of the magnetic order that is given, and can change much with that order.", "The remaining notes are on the crystal's structure and ground state.", "r²SCAN can give a metal moments that are too large, or that the real one lacks, and can choose the wrong order."], "caution": "The crystal's structure or ground state is in some doubt; see the notes after the results.", "values": {"plasma_frequency_eV": 3.3, "rms_fermi_velocity_1e5_m_per_s": 3.93, "resistivity_times_mean_free_path_1e-16_ohm_m2": 20.6, "lowest_plasma_frequency_eV": 2.01, "highest_plasma_frequency_eV": 3.78, "resistivity_times_mean_free_path_along_best_axis_1e-16_ohm_m2": 16.6, "resistivity_times_mean_free_path_along_worst_axis_1e-16_ohm_m2": 40.8, "spin_polarisation_of_current_percent": -14}, "structure": {"cell": {"a": 3.113, "c": 13.231}, "sites": [["Nb", "1a", 0, 0, 0], ["Nb", "1a", 0, 0, 0.3306], ["Nb", "1b", "1/3", "2/3", 0.5173], ["Mn", "1b", "1/3", "2/3", 0.8308], ["Ga", "1a", 0, 0, 0.6809], ["Ga", "1b", "1/3", "2/3", 0.1657], ["C", "1c", "2/3", "1/3", 0.4239], ["C", "1c", "2/3", "1/3", 0.9098]], "relaxed_in": "r²SCAN", "starting_structure": "a calculated one from the Open Quantum Materials Database"}, "ground_state": {"method": "r²SCAN", "program": "dft", "energy_above_hull_meV_per_atom": 72, "magnetic_order": "ferromagnetic", "kind_of_order_is_decided_in_this_method": false}, "notes_on_the_results": {"notes": ["The plasma frequency is 3.78 eV in the ab plane and 2.01 along c, with a root mean square of 3.30.", "The resistivity times λ is 16.6 × 10⁻¹⁶ Ω m² in the ab plane and 40.8 along c, with a harmonic mean of 20.6.", "The mean plasma frequency is 2.16 eV for the majority spin and 2.49 eV for the minority spin, which add in squares. In these sums the two spins have 0.15 and 0.23 states per eV and atom, with root-mean-square velocities of 4.12 and 3.80 × 10⁵ m/s. With one relaxation time, the current's spin polarisation is 14%, in favour of the minority spin.", "The remaining notes are on the crystal's structure and ground state.", "The magnetic order is undecided, since the lowest states are too close to rank with confidence."]}, "run_times": {"this_property": ["r²SCAN single point with band energies, 3 runs (8 atoms, 972 k-points, spin-polarised): from 10 s (bands at 100 k-points) to 32 s (bands at 320 k-points) on 16 vCPUs (AMD EPYC), summing to 63 s.", "BoltzTraP2, band interpolation and Boltzmann transport, 2 runs (8 atoms, 9 bands): 8 s (181 irreducible k-points) and 9 s (100 irreducible k-points) on 4 vCPUs (AMD EPYC).", "Together these used 18 vCPU-minutes."]}}